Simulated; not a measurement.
{"formula": "MnIr3Al2", "space_group": "P4/mmm", "property": "altermagnetism and spin splitting", "method": {"name": "r²SCAN", "program": "dft", "known_error": "Its classing of a given order agreed with a second analysis for all 137 antiferromagnets in our tests, so it is as sure as the calculated order and structure."}, "notes": ["These values belong to the calculated collinear order, which may well not be the real one, and another order would have others.", "The values leave out spin–orbit coupling.", "The remaining notes are on the crystal's structure and ground state.", "r²SCAN can give a metal moments that are too large, or that the real one lacks, and can choose the wrong order."], "caution": "The crystal's structure or ground state is in some doubt; see the notes after the results.", "structure": {"cell": {"a": 3.009, "c": 9.052}, "sites": [["Mn", "1a", 0, 0, 0], ["Ir", "1d", 0.5, 0.5, 0.5], ["Ir", "2h", 0.5, 0.5, 0.175], ["Al", "2g", 0, 0, 0.3324]], "relaxed_in": "r²SCAN", "starting_structure": "a calculated one from the Alexandria database"}, "values": {"is_altermagnet": false, "largest_spin_moment_within_a_sphere_μB": 3.9}, "ground_state": {"method": "r²SCAN", "program": "dft", "energy_above_hull_meV_per_atom": 15, "magnetic_order": "antiferromagnetic"}, "notes_on_the_results": {"notes": ["In the calculated order, spins are parallel out to 9.03 Å, and opposed in all of the Mn–Mn pairs at 9.05 Å and in none at 9.52 Å. The real crystal's pattern can be another.", "It isn't an altermagnet, since a translation takes one spin's atoms to the other's, which makes the two spins' bands the same at every k-point. None of the orders that were searched is one.", "The remaining notes are on the crystal's structure and ground state.", "The crystal lies 15 meV per atom above another structure of this formula, one built by analogy with a form of MnNi₃Al₂, in space group P-3m1.", "A non-collinear magnetic order, of which none was calculated, is likely to be lower."]}}